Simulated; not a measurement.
{"material": "amorphous Al₄₈Hf₃₃Ti₁₉ oxide", "nominal_atomic_percent": {"Al": 17.39, "Hf": 11.96, "O": 63.77, "Ti": 6.88}, "how_its_cells_were_made": "The learned potential PET-MAD-S 1.6 cooled 6 melts of about 101 atoms (starting temperature 3800 to 4500 K) at 84 to 99 K/ps, with its pressure corrected to DFT's, to 45% of their starting temperature, and then to 300 K in a few ps. VASP, in r²SCAN+rVV10 without spin, then relaxed each glass's atoms and volume at 0 K. Springs kept the hot anions from pairing. So fast a quench leaves more disorder than a real glass has, and the composition may really crystallise or unmix.", "cell": "Number 5 of 6. One cell's values scatter about the glass's.", "atoms_in_the_cell": {"Al": 18, "Hf": 12, "O": 65, "Ti": 7}, "structure": {"method": "A learned potential's quench, last relaxed in r²SCAN+rVV10 by our DFT code.", "cubic_cell_side_angstrom": 10.477, "positions_angstrom": {"Al": [[9.36, 10.0, 9.85], [1.62, 10.39, 6.14], [4.78, 7.35, 1.63], [7.95, 7.34, 2.71], [4.94, 5.34, 5.61], [1.4, 7.85, 7.07], [10.05, 2.61, 2.18], [8.78, 5.17, 1.13], [3.83, 10.04, 1.08], [3.46, 2.53, 5.6], [0.38, 2.56, 5.67], [8.3, 3.82, 6.95], [1.06, 0.8, 0.36], [0.94, 4.48, 3.56], [5.47, 1.89, 2.6], [7.11, 4.51, 3.81], [7.57, 6.53, 6.08], [2.66, 1.7, 3.18]], "Hf": [[4.03, 0.24, 8.72], [9.37, 6.67, 8.49], [4.14, 8.15, 6.57], [2.5, 5.11, 7.3], [1.16, 4.72, 0.19], [9.14, 9.73, 6.54], [0.12, 2.47, 8.53], [10.36, 10.01, 3.07], [6.14, 5.83, 9.15], [2.52, 7.45, 3.73], [7.47, 2.77, 10.34], [7.67, 1.39, 4.68]], "O": [[2.36, 1.13, 4.85], [0.18, 9.98, 4.97], [7.9, 5.4, 7.74], [5.42, 4.96, 4.0], [8.58, 2.85, 8.63], [7.83, 5.54, 2.65], [10.4, 3.09, 4.0], [7.84, 4.86, 5.38], [7.73, 9.35, 0.31], [2.0, 3.65, 5.8], [3.03, 4.41, 0.82], [0.0, 9.84, 0.91], [2.61, 0.04, 10.37], [1.1, 1.19, 2.29], [10.03, 3.63, 6.8], [3.67, 2.22, 9.28], [4.3, 2.56, 3.94], [1.52, 4.03, 8.74], [6.28, 7.99, 2.36], [5.15, 6.65, 0.11], [5.04, 9.71, 10.29], [9.81, 5.33, 9.96], [8.27, 10.0, 8.36], [7.35, 4.97, 0.01], [8.98, 1.16, 2.88], [8.66, 1.07, 0.24], [7.29, 7.53, 8.99], [9.25, 6.99, 1.47], [7.36, 9.98, 5.44], [5.35, 9.12, 7.85], [0.58, 6.31, 7.38], [0.19, 0.61, 9.25], [6.4, 1.43, 1.07], [1.53, 6.71, 0.43], [6.9, 2.8, 3.5], [7.41, 7.42, 4.5], [4.43, 3.91, 6.5], [8.75, 7.71, 6.71], [1.0, 8.38, 2.68], [1.22, 6.07, 4.04], [5.14, 3.49, 1.5], [5.8, 6.53, 6.65], [3.99, 5.06, 8.77], [4.3, 1.44, 6.79], [3.9, 0.98, 2.11], [0.47, 9.27, 7.29], [3.79, 6.2, 2.61], [4.75, 8.64, 4.69], [3.46, 6.25, 5.53], [6.05, 1.04, 8.68], [0.62, 2.59, 0.26], [9.98, 8.23, 9.61], [7.02, 2.59, 6.37], [1.05, 1.48, 6.97], [8.52, 9.14, 2.89], [2.35, 3.53, 3.04], [2.97, 9.82, 7.28], [3.61, 8.61, 2.03], [2.86, 7.17, 7.8], [8.64, 3.36, 1.35], [5.93, 3.62, 9.08], [0.14, 4.54, 1.96], [9.26, 1.34, 5.81], [2.18, 8.44, 5.5], [6.37, 0.31, 3.26]], "Ti": [[6.38, 8.98, 4.07], [0.28, 7.85, 0.88], [6.68, 9.26, 9.18], [7.69, 0.19, 1.58], [5.63, 2.41, 7.57], [4.02, 4.34, 2.66], [4.17, 3.72, 10.04]]}}, "density": {"method": "The volume that VASP's r²SCAN+rVV10 gave after the learned potential's quench.", "known_error": "It was 4% from the measured density (root mean square) in 45 oxide glasses and dense films.", "g_per_cm3": 5.78}, "thermal_conductivity": {"method": "Calculated by the harmonic theory of Allen and Feldman, in r²SCAN+rVV10 without spin, by our plane-wave PAW DFT code. That relaxed the cell's atoms again at its volume, to 0.003 eV/Å, and found its force constants by perturbation theory, at 500 eV and Γ. They were interpolated to 4×4×4 wavevectors, with the long-ranged forces of the Born charges. A mode's diffusivity sums its couplings to the others by the heat flux, and we gave that sum's delta function a Gaussian's standard deviation of 1.3 meV, which is four spacings of the lower half of the modes. The modes have Bose–Einstein statistics, and the structure is frozen at every temperature. Anharmonicity, the long free paths of sound waves, any electrons' heat and a film's interfaces are left out.", "known_error": "It usually reads low, and it failed its check on films. For about 55 bulk oxide glasses at room temperature, it gave a median 0.8 of the measured value, and 0.65 to 1.1 for eight in ten. About a quarter of those were measured as diffusivities, which we multiplied by our own heat capacities. For 19 oxide and nitride films the median was 0.8 too, but that range was 0.5 to 1.6, and it predicted the changes between one laboratory's films no better than assuming none. In–Zn and In–Ga–Zn oxides read 0.45 to 0.75, and no oxide of Hf or Zr could be checked. Other temperatures are nearly unchecked, and the cold values can be much lower still, as Si₃N₄'s was at 100 K.", "at_300_k_w_per_m_k": 0.964, "along_x_y_and_z_at_300_k_w_per_m_k": [0.958, 1.03, 0.903], "by_temperature_w_per_m_k": {"100 K": 0.381, "150 K": 0.585, "200 K": 0.749, "250 K": 0.872, "300 K": 0.964, "400 K": 1.08, "500 K": 1.15, "600 K": 1.19}}, "dielectric_response": {"method": "Perturbation theory in r²SCAN+rVV10 by our DFT code, on a shifted 2×2×2 mesh, with the ions' part from the harmonic modes at Γ. One soft mode can dominate that part in a cell.", "known_error": "These weren't themselves checked against measurements. In 356 oxide cells both constants were a median 2% above those of a method in VASP, whose static constant erred by about 25% against measured oxides. That one was 1.6 to 1.8 times too high for five of nine films with much La or Zr, and only 0.4 to 0.6 of the four highest measured constants, those of Nb₂O₅, SrTa₂O₆, LaLuO₃ and a bismuth borate.", "electronic_dielectric_constant": 3.88, "static_dielectric_constant": 15.8, "mean_born_charges_e": {"Al": 3.03, "Hf": 4.86, "O": -2.22, "Ti": 4.45}}, "run_times": ["r²SCAN+rVV10 relaxation, perturbation theory with a field and Allen–Feldman sums in our DFT code (102 atoms): 580 s on 16 vCPUs (AMD EPYC)."]}